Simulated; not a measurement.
{"formula": "Rb3Ac3PuS8", "space_group": "R-3m", "property": "electric field gradients and quadrupole couplings", "method": {"name": "r²SCAN+rVV10", "program": "dft", "known_error": "In our tests on 74 crystals, none a known magnet or with a U, 83 quadrupole couplings lay typically 10% from the measured ones, but small ones can be far off, and in four salts with nearly degenerate d orbitals Fe's Mössbauer splittings were mostly 1.6 to 3 times too large."}, "notes": ["The gradients are for atoms at rest. Vzz is the tensor's principal value of largest size. A coupling is the size of eQVzz/h, for the isotope's tabulated quadrupole moment Q (Stone, IAEA, INDC(NDS)-0833, 2021). A site's number counts its element's sites in the structure's order.", "Spin–orbit coupling is left out, which can move the gradients at and beside Pu. In our tests it moved some heavy elements' by next to nothing, and Bi's in Bi₂Se₃ by over half.", "We haven't compared a gradient at Ac with measurement, so the known error doesn't cover it.", "The remaining notes are on the crystal's structure and ground state.", "A partly filled 5f shell has several states in r²SCAN, and a calculation can end in one that is up to 0.1 eV per atom above the lowest, with another gap and another ranking of the magnetic orders.", "r²SCAN puts the filled 5f levels of plutonium too high and the empty ones too low, so the real gap may be much wider than r²SCAN's.", "r²SCAN+rVV10 can choose the wrong magnetic order, or give one to a crystal that really has none."], "caution": "Some of these results are doubtful; see the notes after them.", "structure": {"cell": {"a": 8.697, "c": 23.019}, "sites": [["Rb", "9d", 0.5, 0, 0.5], ["Ac", "9e", 0.5, 0, 0], ["Pu", "3a", 0, 0, 0], ["S", "6c", 0, 0, 0.264], ["S", "18h", 0.153, 0.847, 0.0636]], "relaxed_in": "r²SCAN+rVV10", "starting_structure": "a calculated one from the Alexandria database"}, "values": {"sites": {"Rb": {"Vzz_1e21_V_per_m2": -4.13, "asymmetry": 0.14, "Vzz_axis": "at 52° to its shortest bond (to S)", "isotope": "87Rb", "quadrupole_coupling_size_MHz": 13.3, "highest_NQR_line_MHz": 6.69}, "Ac": {"Vzz_1e21_V_per_m2": 21.9, "asymmetry": 0.32}, "Pu": {"Vzz_1e21_V_per_m2": null}, "S1": {"Vzz_1e21_V_per_m2": 1.04, "asymmetry": 0.1, "isotope": "33S", "quadrupole_coupling_size_MHz": 1.74, "highest_NQR_line_MHz": 0.873}, "S2": {"Vzz_1e21_V_per_m2": 2.25, "asymmetry": 0.33, "isotope": "33S", "quadrupole_coupling_size_MHz": 3.77, "highest_NQR_line_MHz": 1.92}}}, "ground_state": {"method": "r²SCAN+rVV10", "program": "dft", "energy_above_hull_meV_per_atom": 47, "magnetic_order": "ferromagnetic", "kind_of_order_is_decided_in_this_method": false}, "notes_on_the_results": {"notes": ["In 10²¹ V/m², Vzz comes out as +20.1 (asymmetry 0.92) at Pu. That isn't given as a value, since the f shell may be partly filled, and this calculation can't be relied on for which of its orbitals are filled.", "Among the atoms of Rb, Vzz lies along 3 different directions.", "The gradients are those of the magnetic state, whose order, uneven filling of the orbitals or slight distortion can give a site a gradient or an asymmetry that the structure's symmetry forbids. Where it makes a site's atoms differ, the largest is given. Vzz runs from +1.13 to +2.25 at S2. An NQR line leaves out the hyperfine field of that order, which would split it.", "Where the asymmetry is near 1, Vzz's sign and axis say little.", "The remaining notes are on the crystal's structure and ground state.", "The ground state's moments on plutonium are the spins alone, without the orbital moments that spin–orbit coupling brings. The real moments on plutonium, and their order, may be quite different, or they may vanish.", "The magnetic order is undecided, since the lowest states are too close to rank with confidence.", "The gap depends on the order: in r²SCAN+rVV10 and on the same k-points, another state, with opposed spins and no net moment, has a gap that is 0.09 eV wider."]}, "run_times": {"this_property": ["r²SCAN+rVV10 single point with electric field gradients (30 atoms, 48 k-points, spin-polarised): 2.4 min on 16 vCPUs (AMD EPYC)."]}}